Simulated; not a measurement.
{"film": "amorphous Ga–Zn oxide (Ga:Zn = 1:2)", "defect": "one added H", "method": "Plane-wave PAW DFT in VASP 6.6.1, with the potentials In_d, Ga_d_GW, Zn, O and H, at 450 eV, in a periodic amorphous cell of about 72 metal atoms, made self-consistent at the one k-point (¼, ¼, ¼). Each run begins with a rough one in PBEsol, which in a charged cell gives a BRMIX warning, as it starts from neutral atoms. Every run is a single point at a structure that r²SCAN relaxed in our DFT code, in a cell that a learned potential had quenched. A defect's structure is a minimum from a search about one site. It needn't be the lowest there, nor its charge the stable one. The cell has one defect for about 100 O, and a uniform background cancels any charge. Its O are matched to the perfect film's by the least movement, which also names any vacant site, and a distance from the defect is from the nearest of that site and its H. r²SCAN and LAK are meta-GGAs, and HSE06 is a screened hybrid. A shift is a core electron's binding energy, as XPS sees it, less its element's mean in the perfect cell. An initial-state shift has no hole, and is that of the depth of r²SCAN's 1s level, for the metals too. A shift with the hole comes from the cost in total energy of taking an electron from one atom's O 1s, In 3d, Ga 2p or Zn 2p shell and out of the cell, while the valence electrons relax, without spin, and the atoms and the other core electrons are held. That cost less the 1s level's depth is set against its mean over eight O, or two atoms of that metal, drawn at random from the perfect cell, and the difference is added to the initial-state shift. A defect's cell is aligned with the perfect one on the levels of the half of the atoms that lie furthest from the defect. The atoms described are any hydroxyl's O, the nearest metal to any H on metal and, where electrons are trapped, the nearby metal or pair of metals whose spheres gain most s electrons in r²SCAN. Beside an H, those must also match the metals that hold the electrons in our DFT code. If that leaves no O or no metal, the most changed one is added, which is that within 4 Å whose 1s level the defect moves most, up or down. In, Ga and Zn count as bonded to O within 2.65, 2.35 and 2.5 Å, and to H within 2.45, 2.2 and 2.25, and H to O within 1.3.", "film's_making": "The film is modelled by 7 cubic, periodic and stoichiometric cells of 156 atoms, with no surface and no hydrogen of their own. A learned potential cooled each from a melt, at 30 K/ps from 1,900 to 700 K, at no pressure. Most compositions were cooled more slowly, but those like this one then tend to crystallise. 1 more of this film's cells was dropped for beginning to crystallise. r²SCAN relaxed the cells to zero pressure, though a cube keeps a shear stress of about 1 GPa, and aged them: it put a vacancy (neutral, and +2) or a proton at each O, or a hydride beside each metal atom, relaxed, undid that and relaxed again, and kept any form that was over 0.04 eV lower with no O–O or metal–metal bond. A wider search can still find lower ones. A sputtered or ALD film isn't made so, and its structure may differ.", "known_errors": "An initial-state shift can have the wrong sign beside a defect: in our first 450 or so defects, r²SCAN's hole added 0.4 to 1.0 eV at a hydroxyl, and took 0.3 to 1.0 eV from a metal with trapped electrons, 0.2 ± 0.1 from a hydride's metal and 0.1 ± 0.2 from an O beside a vacancy. Beside a charged defect that was alone, with no free carriers, the shifts would be roughly 0.2 eV higher for each positive charge and lower for each negative one, which can be 100% of them, and that isn't added. The few drawn atoms leave the zero of the shifts with a hole unsure by about 0.04 eV, or 8% of a shift of 0.5 eV. In five defects' cells, a cutoff of 600 eV or four k-points moved r²SCAN's shifts by at most 0.01 eV, or 2% of their mean size. Between gases, such shifts were within about 5% of those of PySCF with all electrons, though each metal had only two or three gases. No larger cell was tried, and no second code has repeated a film.", "lab_check": "Against hydroxyls' measured O 1s shifts in eight crystalline hydroxides and oxyhydroxides, r²SCAN's were 14% (0.16 eV) off on average, mostly too small, which passes our bar of 25%. LAK's and HSE06's were 12% off. In amorphous InGaZnO₄, ZnGa₂O₄ and ZnAl₂O₄, seven separations of O 1s from a metal's line, less the same in that metal's own oxide, were 92% (0.23 eV) off in r²SCAN, which misses that bar, though the sources themselves scatter by 0.1 to 0.3 eV. The shifts of metal–metal bonds in GaSe and InSe had the right sign and were 33% too small, but are too few for a test. No shift at a vacancy or a hydride was checked.", "series": "XPS shifts: added H atoms in amorphous Ga–Zn oxide (Ga:Zn = 1:2)", "cell": {"name": "cell 5, site 138", "atoms_with_no_defect": "Ga24 Zn48 O84", "side_Å": 12.67, "film's_density_g/cm³": 5.14}, "charge": "+1", "hydrogen_is": "a hydroxyl", "atoms_within_4_Å_of_the_defect_or_described_below,_by_their_numbers_in_this_cell,_xyz_in_Å": "H 156: 0.00 0.00 0.00; O 130: 0.72 -0.12 0.64; O 88: -2.28 -0.46 0.10; Zn 48: 0.07 1.06 2.22; Zn 66: 2.37 0.78 0.02; Zn 38: 0.28 -1.90 1.60; O 74: -0.96 1.65 -1.63; Zn 63: -2.39 1.44 -0.22; Zn 41: -0.90 -0.12 -2.66; O 143: -1.65 1.73 1.58; O 86: -0.76 -1.89 -2.04; Ga 11: -2.02 -2.09 -0.68; O 145: -0.61 -0.77 2.92; Zn 33: -2.34 -0.27 1.99; O 138: 2.19 1.89 -1.56; O 78: -1.19 -2.99 0.69; Ga 2: 0.58 2.34 -2.44; O 101: 2.46 2.43 1.25; O 112: 0.45 0.77 -3.78", "atoms": [{"line": "O 1s of atom 130", "is": "a hydroxyl's O", "neighbours_(and_how_many_O_each_metal_has)": "Zn at 1.97 Å (4 O), Zn at 2.07 Å (4 O), Zn at 2.08 Å (4 O); H at 0.973 Å", "from_the_defect_Å": 0.97, "in_the_perfect_film": "Zn at 1.86 Å (4 O), Zn at 1.88 Å (4 O), Zn at 1.91 Å (4 O)", "moved_from_there_Å": 0.17, "initial-state_shift_in_r²SCAN_eV": 1.67, "of_which_the_change_from_the_perfect_film_eV": 1.92, "shift_with_the_hole_eV": {"r²SCAN": 2.31, "LAK": 2.43, "HSE06": 2.37}}, {"line": "Zn 2p of atom 38", "is": "the most changed metal within 4 Å", "neighbours": "O at 1.87, 1.96, 2.05 and 2.07 Å; nearest metal Ga at 2.89 Å", "from_the_defect_Å": 2.5, "in_the_perfect_film": "O at 1.86, 1.88, 2.09 and 2.15 Å; nearest metal Ga at 2.92 Å", "moved_from_there_Å": 0.2, "initial-state_shift_in_r²SCAN_eV": 0.4, "of_which_the_change_from_the_perfect_film_eV": 0.47, "shift_with_the_hole_eV": {"r²SCAN": 0.55, "LAK": 0.58, "HSE06": 0.57}}], "other_atoms_within_4_Å": {"columns": "the atom (and its neighbours), its distance from the defect in Å, its initial-state shift in r²SCAN, and the change in that from the perfect film, in eV", "rows": ["O 88 (GaZn2) 2.33 -0.06 0.28", "Zn 48 (4 O) 2.46 0.75 0.30", "Zn 66 (4 O) 2.49 0.35 0.11", "O 74 (GaZn3) 2.51 0.33 0.07", "Zn 63 (4 O) 2.80 0.22 0.15", "Zn 41 (4 O) 2.81 0.33 0.07", "O 143 (GaZn3) 2.87 0.36 -0.09", "O 86 (Ga2Zn) 2.89 0.84 0.13", "Ga 11 (4 O) 2.99 -0.05 0.19", "O 145 (GaZn3) 3.08 0.61 0.31", "Zn 33 (4 O) 3.09 0.37 0.35", "O 138 (GaZn3) 3.29 0.45 -0.09", "O 78 (Ga2Zn2) 3.29 0.32 0.37", "Ga 2 (5 O) 3.43 0.38 -0.05", "O 101 (Zn4, was Zn5) 3.67 0.07 -0.19", "O 112 (GaZn3) 3.89 0.20 0.01"]}, "initial-state_shifts_in_r²SCAN_of_the_cell's_83_O_other_than_a_hydroxyl's": {"mean_change_from_the_perfect_film_of_the_9_within_4_Å_eV": 0.09, "greatest_eV": {"here": 0.89, "at_the_same_sites_in_the_perfect_film": 0.82}, "number_over_+0.8_eV": {"here": 3, "at_the_same_sites_in_the_perfect_film": 1}}, "rough_addition_to_the_shifts_beside_the_defect_if_it_were_alone,_with_no_background_or_free_carriers,_as_a_point_charge_in_the_film's_calculated_static_permittivity_eV": 0.25, "mean_seconds_for_one_hole_on_16_vCPUs,_with_the_last_two_starting_from_r²SCAN's_orbitals": {"the start in PBEsol": 212, "r²SCAN": 279, "LAK": 288, "HSE06": 2288}, "run_times": ["r²SCAN ground state, with core levels and field gradients, in VASP, 2 runs (156 to 157 atoms): 429 to 606 s each on 16 vCPUs (AMD EPYC).", "single points with a core hole in r²SCAN, then LAK, then HSE06, in VASP, 2 runs (157 atoms): 3,043 to 3,094 s each on 16 vCPUs (AMD EPYC).", "LAK ground state, with core levels and field gradients, in VASP (157 atoms): 794 s on 16 vCPUs (AMD EPYC).", "HSE06 ground state, with core levels and field gradients, in VASP (157 atoms): 3,320 s on 16 vCPUs (Intel Xeon)."]}